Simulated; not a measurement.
{"formula": "Rb2CoF4", "space_group": "I4/mmm", "property": "band gap and magnetic moments under pressure", "method": {"name": "r²SCAN+U (U = 2.3 eV on Co), from cells of slightly less and more volume with the shape and atoms relaxed, at 0 K", "program": "dft", "known_error": "In our tests of r²SCAN on nine mostly stiff crystals without moments, the gap's dE/d ln V was on average 1.0 eV from the measured one and its dE/dP 7 meV per GPa, though a soft crystal's error per GPa can be many times that, and those tests say nothing of a magnet's slopes."}, "notes": ["The remaining notes are on the crystal's structure and ground state.", "In our tests on five chlorides and bromides, the gap in r²SCAN with a U was up to 1.5 eV too narrow. We have tested no fluoride, whose gap may be several eV too narrow.", "r²SCAN+U can choose the wrong magnetic order, or give one to a crystal that really has none."], "caution": "Some of these results are doubtful; see the notes after them.", "structure": {"cell": {"a": 4.137, "c": 13.717}, "sites": [["Rb", "4e", 0, 0, 0.3539], ["Co", "2a", 0, 0, 0], ["F", "4c", 0, 0.5, 0], ["F", "4e", 0, 0, 0.148]], "relaxed_in": "r²SCAN+U (U = 2.3 eV on Co)", "starting_structure": "a calculated one from the Materials Project"}, "values": {"gap_slope_with_pressure_meV_per_GPa": -11.8, "gap_slope_with_log_volume_eV": 0.56, "least_direct_gap_slope_with_log_volume_eV": 0.5, "log_moment_slope_with_log_volume": 0.03, "hydrostatic_bulk_modulus_GPa": 47.2}, "ground_state": {"method": "r²SCAN+U", "program": "dft", "energy_above_hull_meV_per_atom": 0, "band_gap_eV": 3.9, "magnetic_order": "antiferromagnetic"}, "notes_on_the_results": {"notes": ["With 2% less and more volume (steps of 0.02 in ln V), and the shape and atoms relaxed, in the same magnetic order, the pressure changes by +1.01 and −0.88 GPa, which is a bulk modulus of 47.2 GPa. Each 1% of volume changes a by 0.31% and c by 0.38%.", "The r²SCAN+U gap changes by −12 meV when squeezed and by +10 meV when stretched, so dE/d ln V is 0.56 eV and dE/dP is −11.8 meV per GPa.", "The least direct gap changes by −11 meV when squeezed and by +9 meV when stretched, so its dE/d ln V is 0.50 eV and its dE/dP is −10.6 meV per GPa.", "The integral of the spin density's size, which is 0.42 μB per atom, changes by −0.06% when squeezed and by +0.06% when stretched, so d ln m/d ln V is 0.03.", "A slope of under 1 eV in the volume is within the method's error, so even its sign is unsure."]}, "run_times": {"this_property": ["r²SCAN+U relaxation in a fixed cell, 7 runs (14 atoms, 160 k-points, spin-polarised): from 20 s (2 steps) to 32 s (4 steps) on 16 vCPUs (AMD EPYC), summing to 3.1 min.", "r²SCAN+U single point with band energies, 3 runs (14 atoms, 160 k-points, spin-polarised): from 17 s (bands at 44 k-points) to 25 s (bands at 68 k-points) on 16 vCPUs (AMD EPYC), summing to 64 s.", "Together these used 67 vCPU-minutes."]}}